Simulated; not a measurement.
{"formula": "ThOBr", "space_group": "R-3m", "property": "orbital make-up of the electronic states", "method": {"name": "r²SCAN+rVV10, with Löwdin's projections of the states", "program": "our DFT code", "known_error": "In our tests on 61 crystals, our DFT code and VASP agreed within 0.05 eV on a centre and 1 point on a share nine times in ten, but another choice of orbitals often changes a share by 10 to 60% of itself, and typically moves a centre by 0.1 eV, or by 0.3 for an early metal's d and 0.7 for a metal's p."}, "notes": ["Our DFT code projects the states on free atoms' orbitals, made orthogonal by Löwdin's method, and our own script averages over energy, so counts and shares are approximate.", "A shell's centre is the mean energy of the middle 80% of its filled states, over all its element's atoms, and its marks are the means around their 10% and 90% points. Its count includes its share of the bonds, so a formally empty shell has one too.", "What a shell has below the lowest energy that is counted, as in the 2s bands of N, O and F, is left out, so its count can be short.", "Energies are from the valence-band top, and states are counted down to −12 eV. A shell may have gaps between its marks, so its centre is a mean and needn't be a level. Weight in a distant band can pull a mark far out, and the centre too.", "The shares of the highest filled and the lowest empty state are means over any states that are degenerate with them. Those within 0.3 eV can differ, since a flatter band nearby can outweigh that state.", "In reality the 5f states of Th are much changed by spin–orbit coupling and by correlation, which are left out, so their figures are only a rough guide.", "The rest of the states lies in shells that aren't named, such as most elements' outer s, or in no orbital, as between the atoms. Most metals' empty p shells aren't projected on, so their neighbours' counts and shares take in part of that weight.", "The d shell of Th is wide enough to take in part of the neighbours' states, so its weight in the filled states can be too high.", "The f shell of Th is empty in the free atom, so its count is mixed in from other states, and its weight in the filled states depends much on the projection.", "r²SCAN puts the empty f levels of Th too low, so their share of the lowest empty states can be too high.", "These states are calculated without spin–orbit coupling, which would split Br 4p, Th 5f and Th 6d."], "caution": "The crystal's structure or ground state is in some doubt; see the notes after the results.", "structure": {"cell": {"a": 4.048, "c": 29.998}, "sites": [["Th", "6c", 0, 0, 0.213], ["O", "6c", 0, 0, 0.1346], ["Br", "6c", 0, 0, 0.3852]], "relaxed_in": "r²SCAN+rVV10", "starting_structure": "a calculated one from the Alexandria database"}, "values": {"filled_shells": {"Th 6d": {"electrons_per_atom": 1.7, "centre_eV": -4.81, "lower_mark_eV": -7.1, "upper_mark_eV": -0.2}, "Th 5f": {"electrons_per_atom": 0.7, "centre_eV": -3.25, "lower_mark_eV": -6.7, "upper_mark_eV": -0.1}, "O 2p": {"electrons_per_atom": 4.6, "centre_eV": -6.24, "lower_mark_eV": -7.1, "upper_mark_eV": -4.9}, "Br 4p": {"electrons_per_atom": 5.3, "centre_eV": -5.0, "lower_mark_eV": -6.2, "upper_mark_eV": -4.4}}, "shares_within_0.3_eV_of_the_valence_band_top_percent": {"Th 6d": 41, "Th 5f": 34, "O 2p": 7, "Br 4p": 4, "the rest": 14}, "shares_within_0.3_eV_of_the_conduction_band_bottom_percent": {"Th 5f": 62, "Th 6d": 29, "Br 4p": 3, "O 2p": 1, "the rest": 5}, "shares_of_the_highest_filled_state_percent": {"Th 5f": 38, "Th 6d": 37, "O 2p": 8, "Br 4p": 3, "the rest": 13}, "shares_of_the_lowest_empty_state_percent": {"Th 5f": 53, "Th 6d": 35, "O 2p": 3, "Br 4p": 3, "the rest": 6}}, "ground_state": {"method": "r²SCAN+rVV10", "program": "our DFT code", "energy_above_hull_meV_per_atom": 6, "magnetic_order": "none"}, "notes_on_the_results": {"notes": ["The remaining notes are on the crystal's structure and ground state.", "Learned potentials relaxed some other structures of this formula and put them higher, and DFT didn't calculate them, so one may still be lower.", "At its size, the gap in r²SCAN+rVV10 is typically 20 to 40% too narrow, by our tests, and can be under half the real one."]}, "run_times": {"this_property": ["Our DFT code, r²SCAN+rVV10 single point with density of states (6 atoms, 7×7×7 k-mesh, 16×16×16 k-mesh for the density of states): 8 s on 16 vCPUs (AMD EPYC)."]}}